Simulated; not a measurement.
{"formula": "TlSr2NbO6", "space_group": "P2_1/c", "property": "lattice thermal conductivity", "of": {"temperature_K": 300}, "method": {"name": "the phonons' Boltzmann equation with three-phonon, four-phonon and isotope scattering, and wave-like tunnelling between branches, on forces from r²SCAN", "program": "The DFT code, phono3py 4.13 and FourPhonon 1.3, with our own scripts for the force constants", "known_error": "In our test of r²SCAN near 300 K on 7 crystals with such strongly damped phonons, it was typically a factor of 1.4 from the measured value, and mostly too low."}, "notes": ["The crystal is taken as perfectly ordered, and any mixing of its elements on one kind of site, as in a solid solution, would usually lower the conductivity, and greatly if their masses differ widely.", "The conductivity is a mean over directions, for the perfect lattice as it is at 0 K, whether or not that survives to this temperature.", "The force constants were fitted to the forces in 70 randomly displaced supercells, with Born charges found by perturbation theory with r²SCAN.", "The strongest bonds set the cubic forces' share, which says little of a loosely held atom.", "The carriers' medians are weighted by the heat that each mode carries, and that of the free path needn't be the product of the other two. These medians follow whichever modes still carry the heat, so more scattering can raise them.", "Branches are counted from the lowest at each wavevector.", "The phonons' mesh has 315 wavevectors, and a listed mode's share of the heat is that of all its equivalent wavevectors together. The modes nearest Γ also stand for the longer waves that the mesh misses, so their shares, and those of the lowest frequencies, depend on the mesh.", "Tunnelling between branches is in the conductivity, and is left out of the shares of the heat and of the medians.", "Wavevectors q are in the reciprocal axes of the conventional cell.", "The vibrations are calculated without spin–orbit coupling, which can shift them with such heavy atoms.", "The remaining notes are on the crystal's structure and ground state.", "The gap in r²SCAN is typically 20 to 30% too narrow, by our tests."], "caution": "Some of these results are doubtful; see the notes after them.", "values": {"conductivity_W_per_m_K": 2.7, "conductivity_by_axis_W_per_m_K": {"a": 2.8, "b": 2.5, "c": 2.8}, "principal_conductivities_W_per_m_K": [2.5, 2.7, 2.9], "isotopically_pure_conductivity_W_per_m_K": 2.7, "conductivity_in_100_nm_grains_W_per_m_K": 2.1, "conductivity_by_axis_within_one_100_nm_grain_W_per_m_K": {"a": 2.1, "b": 2.0, "c": 2.1}, "frequency_below_which_heat_is_carried_in_100_nm_grains_cm-1": {"50%": 63, "90%": 294}, "percent_of_heat_by_the_lowest_three_branches_in_100_nm_grains": 58, "lattice_thermal_diffusivity_mm2_per_s": 1.1, "isochoric_heat_capacity_MJ_per_m3_K": 2.47, "heat_carriers": {"median_free_path_nm": 23, "median_speed_km_per_s": 2.6, "median_lifetime_ps": 7.8, "percent_of_heat_capacity_that_carries_half_the_heat": 0.49}, "frequency_below_which_heat_is_carried_cm-1": {"50%": 49, "90%": 183}, "percent_of_heat_by_frequency_cm-1": {"0 to 50": 50, "50 to 100": 26, "100 to 150": 12, "150 to 200": 2, "200 to 250": 1, "250 to 300": 1, "300 to 350": 2, "over 350": 5}, "percent_of_heat_by_branch": {"1": 20, "2": 22, "3": 26, "4": 2, "5": 2, "6": 1, "7 to 60": 26}, "modes_that_carry_the_most_heat": [{"branch": 3, "at": "q = (1/9, 0, −1/5)", "equivalent_wavevectors": 2, "frequency_cm-1": 41, "speed_km_per_s": 5.5, "lifetime_ps": 23, "percent_of_heat": 4.9}, {"branch": 3, "at": "q = (1/9, 0, 0)", "equivalent_wavevectors": 2, "frequency_cm-1": 44, "speed_km_per_s": 5.4, "lifetime_ps": 19, "percent_of_heat": 4.2}, {"branch": 3, "at": "q = (0, 0, 1/5)", "equivalent_wavevectors": 2, "frequency_cm-1": 45, "speed_km_per_s": 5.4, "lifetime_ps": 16, "percent_of_heat": 3.6}, {"branch": 3, "at": "q = (0, 1/7, 1/5)", "equivalent_wavevectors": 4, "frequency_cm-1": 65, "speed_km_per_s": 5.3, "lifetime_ps": 8.0, "percent_of_heat": 3.0}, {"branch": 3, "at": "q = (0, 1/7, 0)", "equivalent_wavevectors": 2, "frequency_cm-1": 44, "speed_km_per_s": 5.2, "lifetime_ps": 12, "percent_of_heat": 2.8}, {"branch": 3, "at": "q = (1/9, 1/7, −1/5)", "equivalent_wavevectors": 4, "frequency_cm-1": 60, "speed_km_per_s": 5.0, "lifetime_ps": 7.9, "percent_of_heat": 2.7}, {"branch": 2, "at": "q = (1/9, 0, −1/5)", "equivalent_wavevectors": 2, "frequency_cm-1": 22, "speed_km_per_s": 3.0, "lifetime_ps": 38, "percent_of_heat": 2.4}, {"branch": 2, "at": "q = (0, 1/7, 0)", "equivalent_wavevectors": 2, "frequency_cm-1": 26, "speed_km_per_s": 3.1, "lifetime_ps": 29, "percent_of_heat": 2.4}], "heat_capacity_weighted_anharmonic_linewidth_percent_of_frequency": 4.1, "cubic_forces_at_classical_thermal_displacements_percent_of_harmonic": 16, "four_phonon_percent_of_heat_carrying_phonons_scattering": 9, "tunnelling_percent_of_conductivity": 19}, "structure": {"cell": {"a": 5.784, "b": 5.892, "c": 10.04, "beta": 125.1}, "sites": [["Tl", "2a", 0, 0, 0], ["Sr", "4e", 0.2585, 0.0424, 0.749], ["Nb", "2d", 0.5, 0, 0.5], ["O", "4e", 0.1815, 0.0275, 0.2661], ["O", "4e", 0.265, 0.6928, 0.0414], ["O", "4e", 0.3581, 0.2251, 0.0479]], "relaxed_in": "r²SCAN", "starting_structure": "a calculated one from the Alexandria database"}, "ground_state": {"method": "r²SCAN", "program": "dft", "energy_above_hull_meV_per_atom": 0, "magnetic_order": "none"}, "notes_on_the_results": {"notes": ["The direction of the lowest principal value lies along b.", "The conductivity would be 9% higher without four-phonon scattering, and unchanged in the relaxation-time approximation.", "Our own correction for the longest sound waves, which phono3py's mesh samples poorly, gives 15% of the conductivity.", "The grains' walls are taken to scatter every phonon. The conductivity in grains includes 0.52 W/(m K) of tunnelling, which was calculated again with the walls' scattering added to the modes' widths. The values by axis within one grain include tunnelling.", "Tunnelling isn't calculated again for the mean values without four-phonon scattering and with one isotope of each element, but is held at 0.52 W/(m K).", "By the fitted force constants, the lowest optical mode at Γ is 77 cm⁻¹, with 53% of its kinetic energy on Tl, 24% on Sr, 12% on Nb and 12% on O; and the lowest mode of the waves that double the cell, at q = (0, 0, 1/2), is 55 cm⁻¹, moving the atoms mostly along a, with 45% of its kinetic energy on Tl, 28% on Sr, 14% on Nb and 13% on O. A mode can be low because its atoms are heavy, so these shares needn't show which atom is held most loosely.", "At 300 K its phonons are strongly damped. Heat then also shifts their frequencies, which is left out, and can change the value by a third or more.", "A separate calculation of its harmonic spectrum, by frozen waves, found no imaginary mode at its own wavevectors."]}, "run_times": {"this_property": ["Drawing of randomly displaced supercells: 2 s on 4 vCPUs (AMD EPYC).", "r²SCAN single point, 70 runs: from 6 s (60 atoms, 6 k-points) to 87 s (100 atoms, 6 k-points) on 16 vCPUs (Intel Xeon), summing to 22 min.", "r²SCAN single point, 4 runs: from 15 s (80 atoms, 2 k-points) to 34 s (60 atoms, 4 k-points) on 4 vCPUs (Intel Xeon), summing to 92 s.", "r²SCAN DFPT permittivity and Born charges with their ground state (20 atoms, 60 k-points, further k-points of its own for the field's response): 26 s on 16 vCPUs (Intel Xeon).", "phono3py and FourPhonon, phonon Boltzmann transport with three-phonon scattering and randomly sampled four-phonon processes, after a fit of force constants to given forces (20 atoms, 315 three-phonon q-points): 4.0 min on 16 vCPUs (AMD EPYC).", "Together these used 7.1 vCPU-hours."]}}